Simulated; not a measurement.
{"formula": "ZrSe2", "space_group": "P6_3mc", "property": "refractive index and optical absorption", "method": {"name": "r²SCAN+rVV10 by independent particles, moved to HSE06's gap, without excitons, local fields, phonons or spin–orbit coupling", "program": "dft", "known_error": "In our tests on 54 crystals with direct gaps over 1.2 eV, it missed the refractive index measured below the gap by 3% on average, while Abbe numbers were about a quarter too high, and absorption near the edge was often only half the measured."}, "notes": ["Local fields would lower the index and the absorption most for light polarised perpendicular to its layers. In our tests on four layered semiconductors, that index less the one within the layers was 0.2 to 0.6 too high, so a large birefringence may be half the real one, and a small one many times too small or of the wrong sign.", "The onsets share the error of HSE06's gap. In our tests on 150 semiconductors to which it gave 1 to 4 eV, HSE06 missed the measured gap by 0.3 eV on average, and was up to about 1 eV too narrow in ionic ones."], "caution": "Some of these results are doubtful; see the notes after them.", "values": {"refractive_index_at_long_wavelengths": 3.17, "electronic_permittivity": 10.0, "refractive_index_at_589_nm": 4.24, "refractive_index_at_589_nm_by_polarisation": {"across c": 4.6, "along c": 3.43}, "birefringence_at_long_wavelengths": 0.587, "birefringence_at_589_nm": 1.171, "abbe_number": null, "onset_of_direct_absorption_at_1_per_μm_eV": 1.83, "onset_above_band_gap_eV": 0.73, "onset_of_direct_absorption_at_10_per_μm_eV": 1.97, "direct_absorption_at_589_nm_per_μm": 14, "efficiency_of_an_ideal_solar_cell_0.5_μm_thick_by_direct_absorption_percent": 13.5}, "structure": {"cell": {"a": 3.791, "c": 12.539}, "sites": [["Zr", "2b", "1/3", "2/3", 0], ["Se", "2a", 0, 0, 0.1252], ["Se", "2b", "1/3", "2/3", 0.3752]], "relaxed_in": "r²SCAN+rVV10", "starting_structure": "a calculated one from the Open Quantum Materials Database"}, "ground_state": {"method": "r²SCAN+rVV10", "program": "dft", "energy_above_hull_meV_per_atom": 6, "magnetic_order": "none"}, "notes_on_the_results": {"notes": ["Every transition is moved up by 0.45 eV, which makes the least direct gap 1.83 eV, as in HSE06. The band gap in HSE06 is 1.10 eV, and without phonons nothing is absorbed between the two.", "The transition across r²SCAN+rVV10's least direct gap, at Γ, is allowed: its Kane energy 2|p|²/m is 1.88 eV, as a mean over polarisations (2.8 across c and 0.02 along c). Several states lie at each end, and the Kane energy is summed over those at one end.", "Some polarisation reaches 1 per μm at 1.83 eV, and at 1.97 eV all of them do, a spread of 0.14 eV. By axis, it is first reached at 1.83 eV across c and 1.97 eV along c.", "Up to 9 eV, the mean ε₂, smoothed, has peaks of 22 at 2.6 eV and 11 at 5.3 eV.", "Light of 589 nm lies above the direct gap, so the index there is the real part of a complex one, which we haven't tested and which can change fast with the wavelength. The mean index rises by 0.3963 from 656 to 486 nm, for an Abbe number of 8.2, which doesn't count, since the crystal absorbs at or near those wavelengths.", "Sunlight (AM1.5G) offers 44.3 mA/cm² above the band gap of 1.10 eV, of which a film 500 nm thick on a mirror, with no reflection at its front, absorbs 18.7 by direct transitions. With only the radiative loss of a perfect absorber with that gap, a film's efficiency would be 13.5%. With so indirect a gap a real film also absorbs with a phonon's help, as silicon does, and could be far more efficient.", "Spin–orbit coupling, which is left out, narrows the least direct gap by 0.20 eV, and may move the onsets by as much.", "The remaining notes are on the crystal's structure and ground state.", "The crystal's relaxation began in space group Cmc2_1 with 6 atoms in the primitive cell, and ended within 0.03 Å of the higher symmetry of space group P6_3mc.", "The crystal lies 6 meV per atom above another structure of this formula, one from the Materials Project in space group P-3m1.", "At its size, the gap in r²SCAN+rVV10 is typically 20 to 40% too narrow, by our tests, and can be under half the real one."]}, "run_times": {"this_property": ["HSE06 single point (6 atoms, 96 k-points): 13 s on 16 vCPUs (AMD EPYC).", "r²SCAN+rVV10 single point with independent-particle optics, 2 runs (6 atoms, 243 k-points): 21 s (1 k-point for the optics, 20 empty bands) and 8.5 min (39 empty bands) on 4 vCPUs.", "Together these used 39 vCPU-minutes."]}}